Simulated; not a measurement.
{"formula": "ZnIn2TeSe3", "space_group": "P1", "property": "point defect", "of": {"defect": "Ni on Zn's site"}, "method": {"name": "HSE06 supercell at one k-point, with the atoms held where r²SCAN+rVV10 left them after a search in PBEsol, and corrected for its size", "program": "VASP 6.6.1, with our DFT code for the band gap and the permittivities, and pydefect 0.10.1 for the correction", "known_error": "Twelve levels of V to Ni in five semiconductors, none an oxide or halide, lay 0.2 eV too near the valence band on average and up to 0.75."}, "notes": ["Charges from +4 to −2 were calculated, in a supercell of 49 atoms whose images lie 11.0 Å apart. There, at one mean-value k-point, away from Γ, VASP relaxed 33 defect structures with PBEsol, and then, with r²SCAN+rVV10, the best at each charge that the defect held. A relaxation stops, often at its first step in the second functional, once it is predicted to gain under 4 meV more in the first or 8 meV in the second, and that gain is counted. One that runs out of steps may have up to 50 meV left. The size correction (after Kumagai and Oba) uses a static permittivity of 10.3 to 11.1 by axis.", "Where Ni has a partly filled d or f shell, its levels are less sure, since its structures and spins come from semilocal functionals, and a hybrid too can misplace such a shell.", "An electron that might trap itself beside it wasn't sought. Only the nearest neighbours are listed, so longer bonds may be left out.", "The remaining notes are on the crystal's structure and ground state.", "The gap in r²SCAN+rVV10 is typically 20 to 30% too narrow, by our tests."], "structure": {"cell": {"a": 5.817, "b": 5.836, "c": 7.105, "alpha": 113.3, "beta": 113.18, "gamma": 90.82}, "sites": [["Zn", "1a", 0, 0, 0], ["In", "1a", 0.2588, 0.7745, 0.5139], ["In", "1a", 0.4881, 0.5154, 0.0026], ["Te", "1a", 0.8619, 0.3536, 0.2822], ["Se", "1a", 0.0892, 0.1414, 0.7466], ["Se", "1a", 0.385, 0.9214, 0.26], ["Se", "1a", 0.6464, 0.6243, 0.7455]], "relaxed_in": "r²SCAN+rVV10", "starting_structure": "a calculated one from the Open Quantum Materials Database"}, "values": {"host_band_gap_eV": 1.66, "stable_charges": [0, -1], "transition_levels": [{"charges": "0/-1", "above_valence_band_eV": 1.39, "below_conduction_band_eV": 0.26}]}, "ground_state": {"method": "r²SCAN+rVV10", "program": "our DFT code", "energy_above_hull_meV_per_atom": 9, "magnetic_order": "none"}, "notes_on_the_results": {"notes": ["VASP then ran HSE06 on four of the defect's structures and on the perfect cell, with the atoms held. Those are the states that were stable in r²SCAN or might become so, with any other spin that lay lowest in PBEsol but that neither of the two could hold, and the hybrid hasn't tested any other charge. The valence-band top is the perfect cell's highest level, moved by r²SCAN's step from its k-point to the true top, and the gap of 1.7 eV is HSE06's by our DFT code. These values leave out spin–orbit coupling, which narrows the ground state's gap by 0.10 eV.", "As the Fermi level rises through the gap, the defect's charge goes from 0 to −1. (0/−1) lies 1.39 eV above the valence-band top and 0.26 eV below the conduction-band bottom. No positive state was found to be stable in the gap (though the crossing (+1/0) lies only 0.35 eV inside the valence band).", "Counting from the valence-band top, the study from r²SCAN+rVV10's energies, in the same gap, has (+1/0) at 0.00 eV; (0/−1) at 1.30 eV.", "At a charge of 0, with two unpaired electrons and 85% of the atoms' spin on one Ni, it has 3 Se at 2.37 to 2.41 Å and 1 Te at 2.57 Å, where Zn had 3 Se at 2.47 Å and 1 Te at 2.64 Å. At a charge of −1, with one unpaired electron and 94% of the atoms' spin on one Ni, it has 3 Se at 2.36 Å and 1 Te at 2.55 Å, where Zn had 3 Se at 2.47 Å and 1 Te at 2.64 Å."]}, "run_times": {"this_property": ["Our DFT code, r²SCAN single point (7 atoms, 4×4×4 k-mesh): 17 s on 4 vCPUs (AMD EPYC).", "Our DFT code, r²SCAN single point (7 atoms, 240 k-points): 18 s on 16 vCPUs (AMD EPYC).", "Our DFT code, r²SCAN single point with band energies (7 atoms, 4×4×4 k-mesh, bands at 196 k-points): 18 s on 16 vCPUs (AMD EPYC).", "Our DFT code, r²SCAN single point with band energies (7 atoms, 4×4×4 k-mesh, bands at 7 k-points): 17 s on 4 vCPUs (AMD EPYC).", "Our DFT code, HSE06 single point with band energies (7 atoms, 100 k-points, bands at 2 k-points): 4.0 min on 16 vCPUs (AMD EPYC).", "Our DFT code, r²SCAN single point with band energies (7 atoms, 100 k-points, bands at 4 k-points): 18 s on 4 vCPUs (AMD EPYC).", "Our DFT code, r²SCAN DFPT Γ-point phonons, permittivity and Born charges with their ground state (7 atoms, 150 k-points, 648-point k-mesh for the density and further k-points of its own for the field's response): 4.7 min on 16 vCPUs (AMD EPYC).", "pydefect, finite-size charge corrections, 39 runs: 2 to 3 s each on 4 vCPUs, summing to 81 s.", "Its runs, timed or not, include those on the perfect crystal, and the semilocal search for the defect's structures."]}}